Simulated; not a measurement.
{"formula": "YRuO4", "space_group": "P2_1/c", "property": "surface energy and band edges", "of": {"face": "(1 0 -1)", "termination": "2 O, with O at 0.28 Å beneath it as cut"}, "method": {"name": "r²SCAN on a slab, with HSE06 for the band edges that are marked so", "program": "dft", "known_error": "Magnets with a gap are untested, and on ten faces of other crystals ionisation energies were on average 0.8 eV too low in r²SCAN and 0.4 eV off in HSE06, and up to 1.7 and 1.1 too low."}, "notes": ["The slab was started in the crystal's magnetic order, and no other was tried at the face.", "The band edges are the crystal's own, and leave out the face's states in the gap.", "The moments are sizes, for each element's outermost atoms, however deep those lie. Each is within a sphere whose radius is about 0.4 of its atom's shortest bond, so a change in that bond at the face changes the value by that alone.", "The cut breaks 15.7 Y–O (2.34 to 2.92 Å) and 7.9 Ru–O (1.96 to 2.00 Å) bonds per nm², for the two new faces together.", "The slab's atoms weren't shaken in DFT, so any distortion that orders the orbitals at the face may have been missed. In our tests with a U on six faces whose ions have a choice of orbitals, shaking lowered two surface energies, by 12 and 23%.", "The slab is bare and stoichiometric. A learned potential (PET-OMat) chose its cut and starting positions, from which r²SCAN relaxed it, with its middle held. A reconstruction may have been missed.", "The remaining notes are on the crystal's structure and ground state.", "r²SCAN can choose the wrong magnetic order, or give one to a crystal that really has none."], "caution": "Some of these results are doubtful; see the notes after them.", "values": {"surface_energy_J_per_m2": 1.48, "ionisation_energy_eV": 6.74, "electron_affinity_eV": 5.94, "ionisation_energy_hse06_eV": 7.79, "electron_affinity_hse06_eV": 5.9, "gap_at_face_eV": 0.33, "filled_surface_states_above_valence_top_eV": 0.47, "tensile_surface_stress_averaged_over_directions_N_per_m": 0.2, "outer_atoms_move_out_from_slab_middle_A": {"O": {"least": -0.04, "greatest": 0.68}}, "moment_within_spheres_of_topmost_atoms_μB": {"Ru": 0.24}, "their_moment_within_spheres_in_the_crystal_μB": {"Ru": 1.37}}, "structure": {"cell": {"a": 7.444, "b": 5.297, "c": 7.377, "beta": 99.27}, "sites": [["Y", "4e", 0.1546, 0.218, 0.3945], ["Ru", "4e", 0.3365, 0.7286, 0.1975], ["O", "4e", 0.1113, 0.5184, 0.1746], ["O", "4e", 0.1833, 0.0046, 0.1221], ["O", "4e", 0.3309, 0.6351, 0.9436], ["O", "4e", 0.4373, 0.0997, 0.8017]], "relaxed_in": "r²SCAN", "starting_structure": "a calculated one from the Alexandria database", "slab": {"atoms": 144, "thickness_A": 16.9, "surface_cell": {"a": 5.3, "b": 19.2, "gamma": 90.0}}}, "ground_state": {"method": "r²SCAN", "program": "dft", "energy_above_hull_meV_per_atom": 0, "magnetic_order": "antiferromagnetic"}, "notes_on_the_results": {"notes": ["Relaxing moves O atoms by up to 1.2 Å, so the values are of a face that has rearranged, and may no longer end as it was cut.", "The surface stress isn't converged with thickness: a thinner slab gives 0.8 N/m.", "Another cut of this face gives 1.47 J/m².", "The remaining notes are on the crystal's structure and ground state.", "Without a U, the gap in r²SCAN of a compound with moments on an open d shell can be several times too narrow.", "The ground state leaves out spin–orbit coupling, which is strong on Ru, and can change or remove the moments, and with them the order and any gap."]}, "run_times": {"this_property": ["The learned potential PET-OMat, first guess at the structure, which DFT may not use (48 atoms): 14 s on 4 vCPUs (AMD EPYC).", "The learned potential PET-OMat, screening and relaxations of candidate slabs, 4 runs: from 2.8 min (at most 96 atoms, 1 face) to 22 min (at most 200 atoms, 10 faces) on 16 vCPUs (AMD EPYC), summing to 36 min.", "r²SCAN relaxation in a fixed cell, 14 runs (spin-polarised, cell with vacuum): from 1.8 min (48 atoms, 15 k-points, 12 steps) to 8.5 min (96 atoms, 35 k-points, 8 steps) on 16 vCPUs (AMD EPYC), summing to 69 min.", "r²SCAN single point, 21 runs (spin-polarised): from 25 s (48 atoms, 60 k-points) to 13 min (96 atoms, 88 k-points, cell with vacuum) on 16 vCPUs (AMD EPYC), summing to 65 min.", "HSE06 single point with band energies (48 atoms, 12 k-points, bands at 1 k-point, spin-polarised): 53 s on 32 vCPUs (AMD EPYC).", "r²SCAN single point with band energies, 6 runs (spin-polarised): from 11 s (48 atoms, 12 k-points, bands at 1 k-point) to 9.8 min (144 atoms, 12 k-points, bands at 18 k-points, cell with vacuum) on 16 vCPUs (AMD EPYC), summing to 33 min.", "HSE06 single point, 6 runs (spin-polarised, cell with vacuum): from 6.5 min (48 atoms, 12 k-points) to 30 min (96 atoms, 8 k-points) on 16 vCPUs (AMD EPYC), summing to 97 min.", "Together these used 81 vCPU-hours.", "These runs were for 6 cuts of its faces together."]}}